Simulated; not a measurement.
{"formula": "Na3MoO4Cl", "space_group": "P4/nmm", "property": "band gap under pressure", "method": {"name": "r²SCAN, from cells of slightly less and more volume with the shape and atoms relaxed, at 0 K", "program": "dft", "known_error": "In our tests of r²SCAN on nine mostly stiff crystals without moments, the gap's dE/d ln V was on average 1.0 eV from the measured one and its dE/dP 7 meV per GPa, though a soft crystal's error per GPa can be many times that."}, "notes": ["The remaining notes are on the crystal's structure and ground state.", "In a wide-gap oxide of Ti, V, Nb, Ta, Mo or W, the gap in r²SCAN is typically 0 to 15% below the measured edge of absorption, by our tests."], "caution": "Some of these results are doubtful; see the notes after them.", "structure": {"origin_choice": 2, "cell": {"a": 7.456, "c": 5.304}, "sites": [["Na", "2c", 0.25, 0.25, 0.3566], ["Na", "4d", 0, 0, 0], ["Mo", "2b", 0.75, 0.25, 0.5], ["O", "8i", 0.25, 0.5602, 0.299], ["Cl", "2c", 0.25, 0.25, 0.8415]], "relaxed_in": "r²SCAN", "starting_structure": "a measured one from the Crystallography Open Database"}, "values": {"gap_slope_with_pressure_meV_per_GPa": -2.5, "gap_slope_with_log_volume_eV": 0.1, "least_direct_gap_slope_with_log_volume_eV": -0.22, "hydrostatic_bulk_modulus_GPa": 39.6}, "ground_state": {"method": "r²SCAN", "program": "dft", "energy_above_hull_meV_per_atom": 1, "band_gap_eV": 4.8, "magnetic_order": "none"}, "notes_on_the_results": {"notes": ["With 2% less and more volume (steps of 0.02 in ln V), and the shape and atoms relaxed, the pressure changes by +0.83 and −0.75 GPa, which is a bulk modulus of 39.6 GPa. Each 1% of volume changes a by 0.32% and c by 0.36%.", "The r²SCAN gap changes by −3 meV when squeezed and by +1 meV when stretched, so dE/d ln V is 0.10 eV and dE/dP is −2.5 meV per GPa. The two sides differ, so that slope is rough.", "The least direct gap changes by +5 meV when squeezed and by −4 meV when stretched, so its dE/d ln V is −0.22 eV and its dE/dP is 5.5 meV per GPa.", "A slope of under 1 eV in the volume is within the method's error, so even its sign is unsure."]}, "run_times": {"this_property": ["r²SCAN relaxation in a fixed cell, 5 runs (18 atoms, 175 k-points): from 10 s (2 steps) to 17 s (4 steps) on 16 vCPUs (AMD EPYC), summing to 62 s.", "r²SCAN single point with band energies, 3 runs (18 atoms, 45 k-points, bands at 32 k-points): 15 to 20 s each on 4 vCPUs (AMD EPYC), summing to 54 s.", "Together these used 20 vCPU-minutes."]}}